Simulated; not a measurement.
{"formula": "AgAuIn2Se4", "space_group": "I-42m", "property": "optical response and colour of a metal", "method": {"name": "r²SCAN+rVV10", "program": "dft", "known_error": "In our tests on 21 metals, its reflectance near 633 nm missed the measured one by 4 percentage points in the median, but by 19 to 28 in copper, TiN and AuAl₂, and in an earlier test by 38 in VN."}, "notes": ["The spectrum is that of independent particles, without local fields or spin–orbit coupling. The free electrons' damping isn't calculated, but taken as 0.1 eV. The transitions between bands are smeared by 0.1 eV, and their lifetimes, which would smooth peaks and dips, are left out.", "A reflectance is a flat surface's at normal incidence, and the colour is that of its mirror reflection in daylight. They and ε are means over polarisations. The film is free-standing and has that mean ε, and the sunlight is AM1.5G. The sphere is far smaller than the wavelength, and a value for a range is a mean over photon energy. The dip is the lowest clear local minimum from 390 to 750 nm, and its place is only rough.", "The remaining notes are on the crystal's structure and ground state.", "r²SCAN+rVV10 puts Cu's and Ag's filled d levels too high, so such a compound's gap is typically 0.6 to 1.1 eV too narrow, and can close."], "caution": "Some of these results are doubtful; see the notes after them.", "structure": {"cell": {"a": 5.95, "c": 12.369}, "sites": [["Ag", "2a", 0, 0, 0], ["Au", "2b", 0, 0, 0.5], ["In", "4d", 0, 0.5, 0.25], ["Se", "8i", 0.2481, 0.2481, 0.3755]], "relaxed_in": "r²SCAN+rVV10", "starting_structure": "a calculated one from the Alexandria database"}, "values": {"unscreened_plasma_energy_of_free_electrons_eV": null, "polarisation_of_plasmon_and_onset": "none, as they are those of the mean ε", "lowest_plasmon_eV": null, "interband_onset_eV": null, "reflectance_percent": {"450 nm": 25, "550 nm": 25, "633 nm": 27, "650 nm": 27}, "permittivity_at_633_nm": {"ε1": 7.8, "ε2": 5.0}, "dip_in_reflectance": {"wavelength_nm": 520, "reflectance_percent": 24}, "interband_ε2": {"0.5 eV": 3.8, "0.75 eV": 3.5, "1 eV": 3.4, "1.25 eV": 3.5, "1.5 eV": 4.3, "2 eV": 5.0, "3 eV": 4.0, "5 eV": 6.9}, "colour_CIELAB": {"L*": 57, "a*": 3, "b*": 0, "C*": 3}, "sunlight_absorbed_by_an_opaque_piece_percent": 73, "daylight_through_a_10_nm_film_percent": 61, "width_of_hyperbolic_range_eV": 0.0, "absorption_of_a_small_sphere_in_water_um2_per_um3": {"400 to 700 nm": 7.7, "700 to 1350 nm": 3.3}, "mean_interband_ε2_from_800_to_2500_nm": 3.6}, "ground_state": {"method": "r²SCAN+rVV10", "program": "dft", "energy_above_hull_meV_per_atom": 68, "magnetic_order": "none"}, "notes_on_the_results": {"notes": ["In this method it is a semimetal, whose few free carriers depend on how the Fermi level is smeared. Their plasma energy comes out about 0.2 eV (0.2 across c and 0.1 along c), which is too rough to count as a value, and the plasmon gets none either.", "Up to 8 eV, the mean ε₂ of the transitions between bands has local peaks of 5.0 at 2.0 eV, 8.4 at 4.8 eV, 8.2 at 5.7 eV and 8.7 at 6.4 eV. It is already over 1 at 0.3 eV, the lowest energy that is looked at, so no onset is given.", "At 633 nm, depending on the polarisation, it reflects 24% across c and 33% along c, a contrast of 9 points.", "The absorption of a small sphere of it in water has no strong, clear peak between 0.5 and 5 eV, but rises to 37 μm² per μm³ by 5 eV. The sphere's plasmon needs ε₁ near −3.5 and a small ε₂.", "From 6.56 eV to 7.02 eV, ε₁ is negative for one polarisation and positive for another. But to count as hyperbolic it has to be larger in size than ε₂ in both, and no such range is 0.05 eV wide. Within that stretch it comes nearest at 6.76 eV, where ε is −0.69 + 8.4i across c and 0.18 + 6.7i along c."]}, "run_times": {"this_property": ["r²SCAN+rVV10 single point with independent-particle optics (8 atoms, 288 k-points, 61 empty bands): 21 min on 4 vCPUs (AMD EPYC)."]}}